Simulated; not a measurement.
{"property": "capture of carriers at a defect's level", "host": "bixbyite Y₂O₃", "formula": "Y2O3", "space_group": "Ia-3", "defect": "Fe on a site of Y", "symbol": "Fe_Y", "level": "(+1/0)", "lies_on": "site 1 of Y's 2 kinds (6 O at a mean 2.28 Å in the crystal)", "series": ["Capture at the levels of Fe_Y in bixbyite Y₂O₃", "Capture at the (+1/0) level of Fe_Y in bixbyite Y₂O₃, alone and with a neighbouring defect", "Capture at the (+1/0) level of defects on a site of Y in bixbyite Y₂O₃", "Capture at the (+1/0) level of Fe on a cation's site, in several hosts"], "method": "Every value is calculated by DFT, and not measured, in our plane-wave PAW DFT code. Each is under its method's name: the screened hybrid HSE06; DD-r²SCAN, which is r²SCAN with a share of 1/ε∞ = 0.267 of unscreened exact exchange; the middle-range hybrid HISS; or plain r²SCAN, whose gap is too narrow. The cell has 160 sites, on r²SCAN's lattice, with one mean-value k-point and smooth cutoffs centred on 510 eV (HSE06 and HISS) and 540 eV (DD-r²SCAN and r²SCAN). Each charge's start came from a search of many sites, shapes and spins in r²SCAN and HSE06. HSE06 relaxed those starts. To find two states that a downhill path joins, one charge's structure is then given the other charge and relaxed. Each method relaxed both states at those spins, and followed each along the line through the minima, with closed shells kept unpolarised. Lower electronic states were searched for at both minima's structures, and not at the other points. The points take a looser SCF tolerance than the default, which moved a test's energy by under 0.2 meV. Where the carrier leaves its orbital on the defect, the difference of the two curves is extended as a straight line. Levels have Kumagai and Oba's correction (Phys. Rev. B 89, 195205), and count from that method's own band edges. The ions beyond the cell are added, as a second vibration that a point charge displaces, to the relaxation energies, Huang–Rhys factors, light, barriers and cross-sections. Cross-sections follow Alkauskas, Yan and Van de Walle (Phys. Rev. B 90, 075202), on each method's anharmonic curves. All take HSE06's electron–phonon coupling with the bands within 26 meV of the edge, uncorrected for the cell's charge, and a point charge's Sommerfeld factor at HSE06's harmonic mean mass. That analysis is by our own code. There is no spin–orbit coupling, dispersion term, vibrational entropy or narrowing of the gap by vibrations.", "lab_check": {"result": "This kind missed most of the marks that were set before it was compared with measurements. Only its levels passed. The figures are HSE06's, mostly for Si, Ge and GaN, and no gate oxide or silicon nitride was checked.", "levels": "Passed in HSE06 and DD-r²SCAN, and missed in the other two. 55 of 57 were found, and missed by 0.13 eV on average (10% of the gap), and by up to 0.67. DD-r²SCAN's missed by 0.13, HISS's by 0.18 and r²SCAN's by 0.28. Differences within a host missed by 0.14 eV, which is 90% of their mean size, though those over 0.2 eV had the right sign in 93% of pairs. The only three in oxides (Ga₂O₃ and ZnO) were all about 0.4 eV too shallow (34 to 71% of their depth). HSE06's gaps of GaN and AlN are 8% too narrow, and the other hybrids' 5 to 16% too wide. Oxides' gaps may be further off.", "relaxation_energies": "Missed. 20 were too large by 0.17 eV on average (53% of the measured mean), as an offset and not a factor, and the other hybrids' were larger still. In GaN about 0.07 eV of that comes from how the measured ones are defined. Changes within a host were good to 28%, and those over 0.1 eV had the right sign in 96% of pairs. Ten phonon energies were 37% too low, largely as they leave out the ions beyond the cell.", "light": "Missed. All 16 energies were too low, by 0.45 eV on average (17%; DD-r²SCAN's missed by 12% and HISS's by 11%) and by up to 1.3 in ZnO, though changes over 0.2 eV within a host all had the right sign. Ten widths in GaN were within 11% on average, but their order was unreliable.", "cross_sections": "Missed badly. 30 of 44 got a value. The 16 that release under three times their relaxation energy were off by a median factor of 10, and by up to 10⁵. The other 14 were off by a median factor of about 6,000, and by up to 10¹⁰ or more, nearly all too low, as were all 7 at attractive centres.", "barriers": "Missed. The cross-sections' own had a value for only 11, which missed by 0.02 eV on average, or as much as their size. Of the 16 classical barriers on the curves, 8 were under 0.1 eV, and the rest were 0.12 to 2.3 eV. So a high barrier or a small cross-section here doesn't show that the real capture is slow."}, "known_error": "A random sample, of 69 levels of 25 defects, was repeated in HSE06 in a cell about twice as large, at one k-point. In gaps over 2 eV the levels moved by 0.3% of the gap on average, the relaxation energies by 1.5% of their mean and the barriers by 5% of theirs. In narrower gaps those were 1.3%, 7% and 27%, the last mostly in a few cases. Cross-sections typically moved under twofold, but at worst by over 10⁵ (in Ge). By the later, fuller set of those repeats, about one in nine distances between the minima, and one in seven Huang–Rhys factors, moved by 10% or more. Searching 26 crossings in all coordinates changed their barriers by about 20% of their mean, and lowered 5 by over 0.1 eV. In a small cell, VASP's HSE06 repeated 172 sums of the two relaxation energies to 0.3% of their mean in the wider gaps, and to 0.5% in the narrower. In one more it ended in another electronic state, and was 55% higher. A barrier that rests on an extended curve is rough. Searching 47 defects again, with three times the random moves, found a state that was over 0.1 eV lower at 5 of their 154 stable charges (3%), all in oxides.", "definitions": "Q is the mass-weighted distance along the straight line from the higher charge's minimum (x = 0) to the lower's (x = 1). A charge's relaxation energy is its energy at the other's structure above its own minimum. Its phonon energy is from the cell's curvature along Q about that minimum, and its Huang–Rhys factor counts the phonons in its relaxation. A barrier on the curves is the least classical energy at which the two states meet, with the carrier at its band's edge. Tunnelling or a crossing off the line can make a real activation energy far lower, and a repulsive centre's field adds to it. Marcus's is (released − λ)²/4λ, for the mean relaxation energy λ, where the two are within twofold. A capture is inverted if it releases more than the final charge's relaxation energy. Light's energies are vertical ones, between the level and that band's edge. They're given where they lie in the gap and both charges keep the carrier on the defect, and don't show that it glows. A width is at half height, for a Gaussian. It takes one vibration along the line for all those in the cell, and so is narrower than they would give wherever soft and stiff ones both take part. A cross-section is for direct capture by many phonons alone, into one final structure, and is the coefficient over √(3kT/m), with the density-of-states mass. It leaves out capture through excited or hydrogen-like states, other vibrations, Auger capture and light, so a real one can be far larger. The carrier is taken to be in its band, though many oxides trap holes by themselves. A host's atom between the sites, with an empty site beside it, has sometimes just swung aside by about 1 Å, with its bonds whole. A small v is a vacancy.", "notes_with_values_in_HSE06_unless_they_name_another_method": ["In this host HSE06 traps a hole with no defect, about 0.13 eV from its band's edge. So a defect binds one only by as much as its level is deeper than that."], "band_gap_eV": {"HSE06": 5.66, "DD-r²SCAN": 6.82, "HISS": 6.42, "r²SCAN": 4.67}, "level_above_valence_band_eV": {"HSE06": 0.91, "DD-r²SCAN": 1.22, "HISS": 1.05, "r²SCAN": 0.81}, "distance_between_the_minima_u½Å": {"HSE06": 2.51, "DD-r²SCAN": 2.26, "HISS": 2.47, "r²SCAN": 2.46}, "longest_move_of_an_atom_Å": {"HSE06": 0.21, "DD-r²SCAN": 0.19, "HISS": 0.21, "r²SCAN": 0.21}, "part_of_each_relaxation_energy_from_ions_beyond_the_cell_eV": 0.29, "states": [{"charge": 1, "net_spin_μB": 4, "structure_in_HSE06": "One Fe lies on a 6-fold site of Y, with 6 O at 1.93 to 2.26 Å.", "relaxation_is_a_rough_one_from_an_extended_curve_in": "r²SCAN", "relaxation_energy_eV": {"HSE06": 1.03, "DD-r²SCAN": 0.99, "HISS": 1.09, "r²SCAN": 1.04}, "phonon_energy_meV": {"HSE06": 37, "DD-r²SCAN": 38, "HISS": 39, "r²SCAN": 38}, "Huang_Rhys_factor": {"HSE06": 24.0, "DD-r²SCAN": 22.0, "HISS": 25.0, "r²SCAN": 24.0}}, {"charge": 0, "net_spin_μB": 5, "structure_in_HSE06": "One Fe lies on a 6-fold site of Y, with 6 O at 2.13 Å.", "relaxation_energy_eV": {"HSE06": 1.39, "DD-r²SCAN": 1.31, "HISS": 1.47, "r²SCAN": 1.31}, "phonon_energy_meV": {"HSE06": 35, "DD-r²SCAN": 38, "HISS": 37, "r²SCAN": 34}, "Huang_Rhys_factor": {"HSE06": 35.0, "DD-r²SCAN": 31.0, "HISS": 36.0, "r²SCAN": 34.0}}], "electron_capture": {"reaction": "Fe_Y(+1) + e⁻ → Fe_Y(0)", "centre": "attractive", "energy_released_eV": {"HSE06": 4.75, "DD-r²SCAN": 5.6, "HISS": 5.37, "r²SCAN": 3.86}, "barrier_on_the_curves_eV": {"DD-r²SCAN": "over 2.5"}, "Marcus's_barrier_eV": {"HSE06": "over 2.5", "DD-r²SCAN": "over 2.5", "HISS": "over 2.5", "r²SCAN": 1.53}, "emitted_light_eV": {"HSE06": 3.36, "DD-r²SCAN": 4.29, "HISS": 3.9, "r²SCAN": 2.54}, "its_width_at_0_K_eV": {"HSE06": 0.64, "DD-r²SCAN": 0.64, "HISS": 0.68, "r²SCAN": 0.61}, "absorbed_light_that_frees_the_carrier_eV": {"DD-r²SCAN": 6.58}, "doubts_on_the_cross_section": "In HSE06 the capture releases over three times its relaxation energy, where one vibration gives far too little, and other routes usually take over. The coupling is that of one of several orbitals of nearly the same energy, so the carrier's own may differ. An attractive centre often captures much faster through its hydrogen-like states.", "direct_multiphonon_cross_section_at_300_K_cm²": {"HSE06": "under 1e-24", "DD-r²SCAN": "under 1e-24", "HISS": "under 1e-24", "r²SCAN": 2.2e-24}}, "hole_capture": {"reaction": "Fe_Y(0) + h⁺ → Fe_Y(+1)", "centre": "neutral", "energy_released_eV": {"HSE06": 0.91, "DD-r²SCAN": 1.22, "HISS": 1.05, "r²SCAN": 0.81}, "barrier_rests_on_an_extended_curve_in": "DD-r²SCAN and r²SCAN", "barrier_on_the_curves_eV": {"HSE06": 0.01, "DD-r²SCAN": 0.02, "HISS": 0.0, "r²SCAN": 0.01}, "Marcus's_barrier_eV": {"HSE06": 0.02, "DD-r²SCAN": 0.0, "HISS": 0.01, "r²SCAN": 0.03}, "emitted_light_eV": {"DD-r²SCAN": 0.24}, "absorbed_light_that_frees_the_carrier_eV": {"HSE06": 2.3, "DD-r²SCAN": 2.53, "HISS": 2.52, "r²SCAN": 2.13}, "direct_multiphonon_cross_section_at_300_K_cm²": {"HSE06": 1.3e-15, "DD-r²SCAN": 8.7e-16, "HISS": 1.5e-15, "r²SCAN": 8.1e-16}, "its_range_among_the_hybrids_in_decades": 0.2, "in_HSE06": {"coupling_eV_per_u½Å": 0.0066, "coupling_taken_at": "Fe_Y(+1)", "Sommerfeld_factor_at_300_K": 1.0, "coefficient_at_300_K_cm³_per_s": 9.2e-09, "cross_section_cm²": {"150 K": 2.1e-15, "450 K": 9.7e-16}, "its_activation_energy_near_300_K_eV": -0.02}}, "agreement_between_methods": {"the_level_lies": {"in the gap's lower half": "HSE06, DD-r²SCAN, HISS and r²SCAN"}, "the_lower_barrier_on_the_curves_is": {"the hole's": "HSE06, DD-r²SCAN, HISS and r²SCAN"}, "the_electron's_capture_is": {"inverted": "HSE06, DD-r²SCAN, HISS and r²SCAN"}, "the_hole's_capture_is": {"not inverted": "HSE06, HISS and r²SCAN", "inverted": "DD-r²SCAN"}, "range_of_λ_among_the_hybrids_as_percent_of_its_mean": 11}, "atoms_in_HSE06": {"orbital_that_takes_the_carrier": "By Löwdin's projections at x = 0.5 and one k-point, which can make like atoms differ, it has 18% on Fe1 (mostly d), 17% on O3 (mostly p), 17% on O4 (mostly p), 17% on O1 (mostly p) and 17% on O2 (mostly p), and 1% on the half of the atoms that is furthest from the defect.", "bonds_and_near_distances_that_change_most_Å_from_+1_to_0": ["O1–Fe1 1.928 → 2.129", "O2–Fe1 1.930 → 2.129", "O3–Fe1 1.931 → 2.129", "O4–Fe1 1.932 → 2.128", "Y2–O1 2.428 → 2.295", "O2–Y1 2.426 → 2.295"], "columns": "atom | place at x = 0, in Å from the defect's middle | move to x = 1, in Å | moments at x = 0 and 1, in μB | Bader charges likewise", "nearest_atoms": ["Fe1 | 0.00 0.00 0.00 | 0.00 0.00 0.00 | 3.66 4.26 | 1.99 1.94", "O1 | -0.80 1.28 1.21 | -0.13 0.12 0.11 | 0.01 0.10 | -1.31 -1.44", "O2 | 0.79 -1.28 -1.21 | 0.13 -0.12 -0.11 | 0.01 0.10 | -1.31 -1.44", "O3 | 1.25 1.24 -0.79 | 0.14 0.08 -0.14 | 0.01 0.10 | -1.31 -1.44", "O4 | -1.26 -1.24 0.78 | -0.14 -0.08 0.14 | 0.01 0.11 | -1.31 -1.44", "O5 | 1.38 -0.98 1.46 | -0.06 0.07 -0.07 | 0.11 0.10 | -1.42 -1.44", "O6 | -1.39 0.99 -1.48 | 0.07 -0.07 0.08 | 0.11 0.11 | -1.43 -1.44", "Y1 | 2.63 -2.25 0.03 | -0.03 0.00 -0.05 | 0.01 0.01 | 2.23 2.23", "Y2 | -2.64 2.25 -0.04 | 0.03 0.00 0.05 | 0.01 0.01 | 2.23 2.23"]}, "curves_in_HSE06": {"columns": "x | Q in u½Å | the cell's energy in eV above its own minimum, of Fe_Y(+1) | of Fe_Y(0). Brackets mark a point that the curve leaves out, as one charge's electrons are changing their state there or before it, and a dash one that wasn't obtained.", "points": ["-1.25 | -3.14 | 2.647 | (7.326)", "-0.98 | -2.45 | 1.442 | 5.373", "-0.69 | -1.73 | 0.641 | 3.671", "-0.39 | -0.98 | 0.184 | 2.319", "0.00 | 0.00 | 0.000 | 1.096", "0.25 | 0.63 | 0.059 | 0.585", "0.50 | 1.26 | 0.219 | 0.248", "0.75 | 1.88 | 0.454 | 0.059", "1.00 | 2.51 | 0.742 | 0.000", "1.38 | 3.46 | (1.066) | 0.125", "1.84 | 4.62 | – | 0.581", "2.32 | 5.84 | – | 1.389", "2.84 | 7.13 | – | 2.598"]}, "host_crystal": {"primitive_cell_Å": ["5.3045 5.3045 5.3045", "5.3045 -5.3045 -5.3045", "-5.3045 5.3045 -5.3045"], "supercell_matrix": [[-1, 1, 0], [0, -1, 1], [1, 2, 1]], "nearest_image_Å": 15, "means_over_directions_in_r²SCAN": {"optical_permittivity": 3.75, "static_permittivity": 12.8, "mean_longitudinal_optical_phonon_meV": 74}, "masses_of_one_band_and_valley_in_HSE06": {"electron": {"density_of_states": 0.52, "harmonic_mean": 0.52}, "hole": {"density_of_states": 2.9, "harmonic_mean": 2.5}}}, "run_times": ["HSE06 relaxation and search for lower electronic states in our DFT code, 3 runs (160 atoms): 37 to 49 s each on one H100.", "HSE06 in our DFT code: both charges' relaxations, the points of both curves, and the searches for lower electronic states (160 atoms): 418 s on one H100.", "HSE06 relaxation of the perfect supercell, and band edges in the primitive cell, in our DFT code (160 atoms): 20 s on one H200.", "HSE06 electron–phonon couplings with the band edges in our DFT code (160 atoms): 370 s on one H100.", "DD-r²SCAN in our DFT code: both charges' relaxations, the points of both curves, and the searches for lower electronic states (160 atoms): 543 s on one H100.", "DD-r²SCAN relaxation of the perfect supercell, and band edges in the primitive cell, in our DFT code (160 atoms): 20 s on one H200.", "HISS in our DFT code: both charges' relaxations, the points of both curves, and the searches for lower electronic states (160 atoms): 398 s on one H100.", "HISS relaxation of the perfect supercell, and band edges in the primitive cell, in our DFT code (160 atoms): 37 s on one H200.", "r²SCAN in our DFT code: both charges' relaxations, the points of both curves, and the searches for lower electronic states (160 atoms): 1,949 s on 32 vCPUs (AMD EPYC 9755).", "r²SCAN relaxation of the perfect supercell, and band edges in the primitive cell, in our DFT code (160 atoms): 18 s on 32 vCPUs (AMD EPYC)."]}